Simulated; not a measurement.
{"formula": "TlCoF3", "space_group": "Pm-3m", "property": "magnetocrystalline anisotropy and orbital moments", "method": {"name": "r²SCAN with spin–orbit coupling, by second variation with a local stand-in for r²SCAN's exchange–correlation kernel in the spins' response", "program": "dft", "known_error": "On insulators with first-row d³ or high-spin d⁵ ions in our tests, it missed the measured anisotropy by up to 0.35 meV per magnetic atom."}, "notes": ["The finest k-mesh has 2,744 points, with 87 empty bands and a smearing of 0.1 eV.", "In the calculated order, spins are opposed in all of the Co–Co pairs at 4.14 Å and in none at 5.84 Å. The real crystal's pattern can be another.", "The remaining notes are on the crystal's structure and ground state.", "In our tests on five chlorides and bromides, the gap in r²SCAN with a U was up to 1.5 eV too narrow. We have tested no fluoride, whose gap may be several eV too narrow.", "r²SCAN+U can choose the wrong magnetic order, or give one to a crystal that really has none."], "caution": "Some of these results are doubtful; see the notes after them.", "values": {"anisotropy_constant_MJ_per_m3": null}, "structure": {"cell": {"a": 4.136}, "sites": [["Tl", "1a", 0, 0, 0], ["Co", "1b", 0.5, 0.5, 0.5], ["F", "3c", 0, 0.5, 0.5]], "relaxed_in": "r²SCAN+U (U = 2.3 eV on Co)", "starting_structure": "a calculated one from the Materials Cloud three-dimensional crystals database, as copied in the data set Massive Atomic Diversity"}, "ground_state": {"method": "r²SCAN+U", "program": "dft", "energy_above_hull_meV_per_atom": 0, "magnetic_order": "antiferromagnetic"}, "notes_on_the_results": {"notes": ["None of the figures below is given as a value, since r²SCAN loses the gap that the crystal has in its ground state.", "Spin–orbit coupling is added to the collinear state by second variation. In r²SCAN the spin moments within atomic spheres are Co ±2.60 μB. This calculation leaves out the U, so its moments and gap differ from the ground state's.", "The easy axis comes out as [111]. Spins at right angles to it, along [1 −1 0], cost 10.50 meV per magnetic atom more, so K = 23.78 MJ/m³, to within about 28.14 from the k-points and their smearing.", "Orbital moments within atomic spheres, in second variation, with the spins along [111] and then along [1 −1 0], and positive where parallel to the atom's spin: Co 0.645 and 0.103 μB."]}, "run_times": {"this_property": ["r²SCAN single point with force-theorem magnetic anisotropy (10 atoms, 4×4×4 k-mesh, spin-polarised): 15 s on 4 vCPUs (AMD EPYC).", "r²SCAN single point with force-theorem magnetic anisotropy, 2 runs (10 atoms, 7×7×7 k-mesh, spin-polarised): 36 s and 60 s (14×14×14 k-mesh for the non-self-consistent bands) on 16 vCPUs (AMD EPYC).", "pymatgen, Ewald sums of magnetic dipoles: 1 s on 4 vCPUs (AMD EPYC).", "Together these used 27 vCPU-minutes."]}}